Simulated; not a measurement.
{"material": "amorphous Mg₀.₈Si₀.₂O₁.₂ on GaN", "family": "amorphous insulators on GaN and silicon carbide", "design": {"channel": "GaN", "host": "Mg", "guest": "Si", "share": 0.2, "nitrogen": 0}, "what": "band alignment of amorphous Mg₀.₈Si₀.₂O₁.₂ on GaN(0001)", "method": "The line-up is the mean of 10 stacks in r²SCAN, and the insulator's edges are the median of 6 vibrating cells in dielectric-dependent PBE0. All were quenched with the learned potential PET-MAD. The channel's edges are HSE06's, with spin–orbit coupling. The code is our DFT code, but for the channel's lattice and spin–orbit shift and the permittivity, which are VASP's. The interfaces are abrupt, with no interlayer. A stack has a gap if r²SCAN gives it over 0.3 eV at its one k-point. The others are averaged in, and the barriers are unsound if they are the majority. The optical permittivity is from r²SCAN in VASP.", "check_against_measurements": {"summary": "Barriers for holes were compared with 18 photoemission values from three groups, mostly of simple oxides on GaN. A change of insulator within one group's values was 0.63 eV off, against 1.03 eV for predicting no change, but among the metal oxides alone it was hardly better than predicting no change. Barriers for electrons failed the same check (1.6 eV off, no better than no change), and oxynitrides, the interface's own dipole and the other properties are unchecked.", "properties": {"barrier for holes": {"bar": "missed, with an error in a change of 0.63 eV, where 0.5 was allowed and predicting no change gives 1.03", "least_change_taken_as_resolved": "0.65 eV"}}, "failed": {"barrier for electrons": "an error in a change of 1.63 eV, against a bar of 0.50 and 1.60 for predicting no change"}}, "known_limit": "Against 12 measured cases on GaN and SiC, ten of this method's conduction edges were within about 0.8 eV, as often high as low. MgO's was about 3 eV too low, and that of an oxide of Al and Ti 1.5 eV too high. So a change in the barrier for electrons between insulators was no better than predicting none.", "caveats": ["By our own rule, a cell is partly crystallised if its cations' strongest Bragg peak is over half a perfect crystal's. Glassy ones have 0.15 to 0.4 of it, and some lie between.", "The hybrid's gaps of these glasses can miss those of real films by about 2 eV either way. Silica's is 9.9 eV against a measured 8.9 (Afanas'ev and Stesmans, 2000), and MgO's barriers on GaN are 2.3 eV for holes and 0.1 for electrons, against a measured 1.2 and 2.8 (Supardan and colleagues, 2019)."], "why_null": "On GaN, this method put the conduction edge about 3 eV too low for MgO, and 1.5 eV too high for an oxide of Al and Ti, so it gives no barrier for electrons for insulators like those.", "against_photoemission": "This very pair wasn't compared. In the check's MgO on GaN, the insulator's conduction edge over the channel's valence edge is 2.91 eV below one group's measured value, and the barrier for holes is 1.12 eV above one group's measured value. This design may miss by another amount.", "percent_of_stacks_with_a_gap": 100.0, "channel_gap_ev": 3.154, "values": {"electron_barrier_ev": null, "hole_barrier_ev": 1.598, "insulator_gap_ev": 6.613, "density_g_cm3": 2.799, "optical_permittivity": 2.654}, "standard_errors_of_sampling": {"electron_barrier_ev": null, "hole_barrier_ev": 0.161, "insulator_gap_ev": 0.039, "density_g_cm3": 0.019, "optical_permittivity": 0.013}, "partly_crystallised_but_counted_with_the_rest": {"stacks": "0 of 10", "cells_of_the_glass": "0 of 6"}, "definitions": "The barrier for holes is the channel's valence edge less the insulator's, and that for electrons is the insulator's conduction edge less the channel's. By our own rule, the glass's valence edge passes over one filled level for every 20 anions, which in oxides usually puts it 0.2 to 0.7 eV under the highest, and with nitrogen can put it further. Its conduction edge passes over up to as many empty levels that are spread over fewer than ten atoms.", "run_times": ["r²SCAN and HSE06 on the channel's crystal in our DFT code (4 atoms): 11 s on 16 vCPUs (Intel Xeon).", "melt, quench and vibrations of the glass with PET-MAD, 6 runs (132 atoms): 2,830 to 3,625 s each on 4 vCPUs (AMD EPYC).", "r²SCAN relaxation of the glass in our DFT code, 6 runs (132 atoms): 139 to 285 s each on 16 vCPUs (AMD EPYC, Intel Xeon).", "levels of the glass in our DFT code, once with HSE06 and twice with dielectric-dependent PBE0, 6 runs (132 atoms): 309 to 537 s each on 16 vCPUs (AMD EPYC, Intel Xeon).", "melt and quench of the insulator on the channel with PET-MAD, 10 runs (309 atoms): 783 to 2,295 s each on 16 vCPUs (AMD EPYC, Intel Xeon).", "r²SCAN relaxation of the stack in our DFT code, 10 runs (399 atoms): 324 to 617 s each on 16 vCPUs (AMD EPYC, Intel Xeon)."]}